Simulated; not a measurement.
{"formula": "Ca5Se4S", "space_group": "Immm", "property": "electronic permittivity and Born charges", "method": {"name": "HSE06 perturbation theory, with the ions held, on the structure from r²SCAN+rVV10", "program": "dft", "known_error": "In our tests of HSE06 on 19 crystals without moments, the electronic permittivity was typically 2% from the measured one, and at worst 35% too low."}, "notes": ["The indices and the reflectance, at normal incidence, hold well below the gap and above the vibrations, and the polarisability is by Clausius and Mossotti's relation. A single permittivity is a mean over directions, and the single index and the reflectance follow from the mean electronic permittivity. The principal indices are listed lowest first, and the birefringence is their spread.", "Tensors have x along a and y in the plane of a and b, and a Born tensor is that of the atom at its site's listed position, with a row for each direction of the field. An element's sites are numbered in the structure's order.", "The structure's stability wasn't tested in HSE06.", "The remaining notes are on the crystal's structure and ground state.", "The gap in r²SCAN+rVV10 is typically 20 to 30% too narrow, by our tests."], "caution": "Some of these results are doubtful; see the notes after them.", "values": {"electronic_permittivity": 4.87, "refractive_index": 2.21, "principal_refractive_indices": [2.205, 2.206, 2.207], "birefringence": 0.002, "reflectance_below_the_gap": 0.142, "electronic_polarisability_Å3_per_formula_unit": 33.9, "electronic_permittivity_tensor": [[4.87, 0, 0], [0, 4.86, 0], [0, 0, 4.87]], "born_charges_e": [{"site": "Ca1", "mean": 2.32, "tensor": [[2.35, 0, 0], [0, 2.22, 0], [0, 0, 2.4]]}, {"site": "Ca2", "mean": 2.29, "tensor": [[2.28, 0, 0], [0, 2.32, 0], [0, 0, 2.27]]}, {"site": "Ca3", "mean": 2.32, "tensor": [[2.31, 0, 0], [0, 2.34, 0], [0, 0, 2.32]]}, {"site": "Se1", "mean": -2.27, "tensor": [[-2.27, 0, 0], [0, -2.25, 0], [0, 0, -2.3]]}, {"site": "Se2", "mean": -2.28, "tensor": [[-2.28, 0, 0], [0, -2.32, 0], [0, 0, -2.25]]}, {"site": "S", "mean": -2.44, "tensor": [[-2.44, 0, 0], [0, -2.41, 0], [0, 0, -2.46]]}]}, "structure": {"cell": {"a": 4.141, "b": 5.866, "c": 20.731}, "sites": [["Ca", "2a", 0, 0, 0], ["Ca", "4i", 0, 0, 0.2008], ["Ca", "4i", 0, 0, 0.4041], ["Se", "4j", 0.5, 0, 0.0995], ["Se", "4j", 0.5, 0, 0.3017], ["S", "2d", 0.5, 0, 0.5]], "relaxed_in": "r²SCAN+rVV10", "starting_structure": "a calculated one from the Alexandria database"}, "ground_state": {"method": "r²SCAN+rVV10", "program": "dft", "energy_above_hull_meV_per_atom": 6, "magnetic_order": "none"}, "notes_on_the_results": {"notes": ["Those differ slightly, which adds to the error of any difference between the runs, and can by itself fail a check.", "The field's k-mesh was a little too coarse. So HSE06's response is corrected by two thirds of the change that r²SCAN shows from that mesh to a converged one, since HSE06's electronic permittivity changed by about that share in our tests. Uncorrected, the mean electronic permittivity is 4.76."]}, "run_times": {"this_property": ["HSE06 single point (10 atoms, 15 k-points): 11 s on 16 vCPUs (AMD EPYC).", "HSE06 DFPT permittivity and Born charges with their ground state (10 atoms, 15 k-points): 6.8 min on 16 vCPUs (AMD EPYC).", "r²SCAN DFPT permittivity and Born charges with their ground state (10 atoms, 15 k-points): 77 s on 4 vCPUs (AMD EPYC).", "r²SCAN DFPT permittivity and Born charges with their ground state (10 atoms, 64 k-points, further k-points of its own for the field's response): 25 s on 16 vCPUs (AMD EPYC).", "Together these used 2.0 vCPU-hours."]}}